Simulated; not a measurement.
{"formula": "KNi2P2", "space_group": "C2/m", "property": "plasma frequency and Fermi velocity", "method": {"name": "r²SCAN", "program": "The DFT code and BoltzTraP2 26.3.1", "known_error": "In our tests on 28 metals, its plasma frequencies missed the measured ones by 13% in the median and were mostly too high, most of all in the magnets Fe and FeSn, at 1.7 and 2.6 times the measured."}, "notes": ["BoltzTraP2 interpolated the bands from 1581 irreducible k-points. The sums over the Fermi surface are at 300 K, without spin–orbit coupling. The plasma frequency is Drude's, unscreened. All electrons are taken to have one mean free path λ, which isn't calculated. Correlations that make electrons heavier are left out."], "values": {"plasma_frequency_eV": 3.27, "rms_fermi_velocity_1e5_m_per_s": 5.3, "resistivity_times_mean_free_path_1e-16_ohm_m2": 24.6, "lowest_plasma_frequency_eV": 0.53, "highest_plasma_frequency_eV": 4.44, "resistivity_times_mean_free_path_along_best_axis_1e-16_ohm_m2": 13.5, "resistivity_times_mean_free_path_along_worst_axis_1e-16_ohm_m2": 853}, "structure": {"cell": {"a": 5.05, "b": 6.198, "c": 6.377, "beta": 108.73}, "sites": [["K", "2a", 0, 0, 0], ["Ni", "4h", 0, 0.203, 0.5], ["P", "4i", 0.3717, 0, 0.638]], "relaxed_in": "r²SCAN", "starting_structure": "a calculated one from the Alexandria database"}, "ground_state": {"method": "r²SCAN", "program": "dft", "energy_above_hull_meV_per_atom": 0, "magnetic_order": "none"}, "notes_on_the_results": {"notes": ["The plasma frequency is 4.44 eV along a, 3.48 along b and 0.53 normal to the ab plane, with a root mean square of 3.27. On their own k-mesh, these sums have 0.27 states per eV and atom at the Fermi level.", "The resistivity times λ is 13.5 × 10⁻¹⁶ Ω m² along a, 21.3 along b and 853 normal to the ab plane, with a harmonic mean of 24.6."]}, "run_times": {"this_property": ["r²SCAN single point with band energies, 3 runs (5 atoms, 480 k-points): from 8 s (bands at 222 k-points) to 12 s (bands at 320 k-points) on 4 vCPUs (AMD EPYC), summing to 28 s.", "r²SCAN single point with band energies, 2 runs (5 atoms, 480 k-points): 14 s (bands at 632 k-points) and 18 s (bands at 1,581 k-points) on 16 vCPUs (Intel Xeon).", "BoltzTraP2, band interpolation and Boltzmann transport, 3 runs (5 atoms, 4 bands): from 5 s (222 irreducible k-points) to 15 s (1,581 irreducible k-points) on 4 vCPUs (AMD EPYC), summing to 27 s.", "Together these used 12 vCPU-minutes."]}}